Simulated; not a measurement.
{"formula": "Ca2Ni4GaAs3", "space_group": "P-4m2", "property": "orbital make-up of the electronic states", "method": {"name": "r²SCAN, with Löwdin's projections of the states", "program": "our DFT code", "known_error": "In our tests on 61 crystals, our DFT code and VASP agreed within 0.05 eV on a centre and 1 point on a share nine times in ten, but another choice of orbitals often changes a share by 10 to 60% of itself, and typically moves a centre by 0.1 eV, or by 0.3 for an early metal's d and 0.7 for a metal's p."}, "notes": ["Our DFT code projects the states on free atoms' orbitals, made orthogonal by Löwdin's method, and our own script averages over energy, so counts and shares are approximate.", "A shell's centre is the mean energy of the middle 80% of its filled states, over all its element's atoms, and its marks are the means around their 10% and 90% points. Its count includes its share of the bonds, so a formally empty shell has one too.", "Energies are from the Fermi level, and states are counted down to −12 eV, or −17 for Ga 4s, Ga 4p, As 4s and As 4p. A shell may have gaps between its marks, so its centre is a mean and needn't be a level. Weight in a distant band can pull a mark far out, and the centre too.", "Densities of states are of both spins, and are converged to about 5%, except beside narrow peaks and in dips. Those at the Fermi level are averaged over about 0.1 eV, so beside a steep edge they take in its tail.", "The rest of the states lies in shells that aren't named, such as most elements' outer s, or in no orbital, as between the atoms. Most metals' empty p shells aren't projected on, so their neighbours' counts and shares take in part of that weight.", "The empty d shell of Ca is projected on for the shares, and not for the counts.", "The d shell of Ca is wide enough to take in part of the neighbours' states, so its weight at the Fermi level can be too high."], "values": {"filled_shells": {"Ni 3d": {"electrons_per_atom": 8.9, "centre_eV": -2.03, "lower_mark_eV": -3.8, "upper_mark_eV": -0.8}, "Ga 4s": {"electrons_per_atom": 1.4, "centre_eV": -6.76, "lower_mark_eV": -9.6, "upper_mark_eV": -2.3}, "Ga 4p": {"electrons_per_atom": 2.5, "centre_eV": null, "lower_mark_eV": null, "upper_mark_eV": -0.5}, "As 4s": {"electrons_per_atom": 1.7, "centre_eV": -11.89, "lower_mark_eV": -12.8, "upper_mark_eV": -7.6}, "As 4p": {"electrons_per_atom": 4.1, "centre_eV": -4.13, "lower_mark_eV": -6.1, "upper_mark_eV": -1.1}}, "states_at_the_fermi_level_per_eV_per_atom": 0.6, "mean_states_per_eV_per_atom_in_ranges_from_the_fermi_level": {"−1.5 to 0 eV": 0.78, "−0.3 to 0 eV": 0.61, "0 to 0.3 eV": 0.51, "0 to 1.5 eV": 0.36}, "shares_at_the_fermi_level_percent": {"Ni 3d": 51, "As 4p": 22, "Ca 3d": 11, "Ga 4p": 6, "As 4s": 2, "Ga 4s": 1, "the rest": 6}, "states_at_the_fermi_level_per_eV_per_atom_of_its_element": {"Ca 3d": 0.34, "Ni 3d": 0.77, "Ga 4s": 0.073, "Ga 4p": 0.36, "As 4s": 0.041, "As 4p": 0.44}}, "structure": {"cell": {"a": 4.037, "c": 9.79}, "sites": [["Ca", "2g", 0, 0.5, 0.2461], ["Ni", "1a", 0, 0, 0], ["Ni", "1b", 0.5, 0.5, 0], ["Ni", "2g", 0, 0.5, 0.6296], ["Ga", "1c", 0.5, 0.5, 0.5], ["As", "1d", 0, 0, 0.5], ["As", "2g", 0, 0.5, 0.8692]], "relaxed_in": "r²SCAN", "starting_structure": "a calculated one from the Alexandria database"}, "ground_state": {"method": "r²SCAN", "program": "our DFT code", "energy_above_hull_meV_per_atom": 26, "magnetic_order": "none"}, "repeats": [{"of": "the analysis of the shells", "report": ["Where the record gives no value, any figure that this repeat has for it isn't a value either.", "Our own script projected VASP's r²SCAN states of our DFT code's structure on free atoms' orbitals, made orthogonal by Löwdin's method, so counts and shares are approximate.", "Filled states per atom, of the shells that this analysis covers, with their centre, and in brackets their mean energies around the 10% and the 90% mark: Ni 3d, 8.9 electrons at −2.02 eV (−3.75 to −0.82); Ga 4s, 1.4 electrons at −6.76 eV (−9.58 to −2.33); Ga 4p, 2.5 electrons at −3.49 eV (−9.87 to −0.53); As 4s, 1.7 electrons at −11.93 eV (−12.81 to −7.88); As 4p, 4.1 electrons at −4.14 eV (−6.14 to −1.13).", "Energies are from the Fermi level, and states are counted down to −12 eV, or −17 for Ga 4s, Ga 4p, As 4s and As 4p. A shell may have gaps between its marks, and a little weight in a distant band can pull either one far out."]}, {"of": "the analysis of the Fermi level", "report": ["Where the record gives no value, any figure that this repeat has for it isn't a value either.", "Our own script projected VASP's r²SCAN states of our DFT code's structure on free atoms' orbitals, made orthogonal by Löwdin's method, so counts and shares are approximate.", "States at the Fermi level, per eV and per atom of each element: Ca 3d 0.331, Ni 3d 0.752, Ga 4s 0.071, Ga 4p 0.357, As 4s 0.038 and As 4p 0.425. So the states there are 11% Ca 3d, 51% Ni 3d, 1% Ga 4s, 6% Ga 4p, 2% As 4s, 22% As 4p and 6% in other orbitals. The d shell of Ca is wide enough to take in part of its neighbours' states, so its share can be too high.", "All the states, of both spins, per eV and atom: 0.586 at the Fermi level. Below it they average 0.611 over 0.3 eV and 0.784 over 1.5 eV, and above it 0.511 and 0.363.", "Within 1.5 eV of the Fermi level, and averaged over about 0.1 eV, that density is highest (1.69) at the lower end of that range. It is lowest (0.25) at +1.30 eV."]}], "notes_on_the_results": {"notes": ["Part of Ga 4p lies far down, among the s bands, which pull its lower mark down to −10.0 eV, and can pull its centre too, which comes out at −3.53 eV, so neither is given as a value.", "Within 1.5 eV of the Fermi level the density of states, per eV and atom and averaged over about 0.1 eV, is highest (1.66) at the lower end of that range. Within 1.5 eV of the Fermi level it is lowest (0.25) at +1.30 eV."]}, "run_times": {"this_property": ["Our DFT code, r²SCAN single point with density of states, 2 runs (10 atoms, 324 k-points, 1,792-point k-mesh for the density of states): 33 to 38 s each on 16 vCPUs (AMD EPYC).", "Of these, the runs added for the analysis of the shells (methods run: r²SCAN) used 8.8 vCPU-minutes.", "Of these, the runs added for the analysis of the Fermi level (methods run: r²SCAN) used 10 vCPU-minutes.", "A calculation may also rest on runs that weren't added for it."]}}